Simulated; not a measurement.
{"formula": "C16H17ClN2O4", "space_group": "P-1", "property": "Bader charges", "method": {"name": "r²SCAN+rVV10, with Bader's analysis of the density", "program": "our DFT code", "known_error": "In our tests on over 100 crystals, our DFT code's and VASP's mean charges of an element differed by 0.01 e in the median, and by about 0.3 e at most, in perchlorates, where our DFT code's match a calculation with all the electrons."}, "notes": ["Sites are numbered by element in the order of the structure's list, and are given only where an element's atoms differ by 0.05 e or more.", "A Bader charge is not an oxidation state: in a salt it's usually smaller, and in an alloy it also counts how the atoms share the space.", "Our own script averages the atoms' charges, and gives any maximum of the density on a bond between two like atoms of a non-metal or metalloid to those atoms.", "The remaining notes are on the crystal's structure and ground state.", "In a crystal of molecules, the gap in r²SCAN+rVV10 was typically 35 to 45% narrower than by G₀W₀ in our tests."], "caution": "The crystal's structure or ground state is in some doubt; see the notes after the results.", "structure": {"cell": {"a": 6.564, "b": 10.293, "c": 12.33, "alpha": 109.58, "beta": 100.84, "gamma": 99.03}, "sites": [["C", "2i", -0.0058, 0.1948, 0.2598], ["C", "2i", 0.0731, 0.2472, 0.7977], ["C", "2i", 0.0912, 0.6949, 0.0314], ["C", "2i", 0.101, 0.7797, 0.1486], ["C", "2i", 0.0996, 0.1675, 0.6862], ["C", "2i", 0.1109, 0.6297, 0.4495], ["C", "2i", 0.2254, 0.2723, 0.2967], ["C", "2i", 0.2576, 0.7182, 0.9805], ["C", "2i", 0.2824, 0.8901, 0.214], ["C", "2i", 0.2886, 0.2409, 0.679], ["C", "2i", 0.3023, 0.7514, 0.4877], ["C", "2i", 0.3883, 0.2007, 0.5801], ["C", "2i", 0.436, 0.8279, 0.0477], ["C", "2i", 0.4497, 0.9147, 0.1639], ["C", "2i", 0.4438, 0.4416, 0.2521], ["C", "2i", 0.4403, 0.5335, 0.1783], ["H", "2i", -0.0029, 0.0707, 0.6186], ["H", "2i", 0.0247, 0.8795, 0.6949], ["H", "2i", 0.0577, 0.8659, 0.8361], ["H", "2i", 0.0481, 0.3905, 0.0202], ["H", "2i", -0.001, 0.6606, 0.5028], ["H", "2i", 0.0276, 0.599, 0.3563], ["H", "2i", 0.1082, 0.7318, 0.7166], ["H", "2i", 0.1583, 0.5384, 0.4631], ["H", "2i", 0.2476, 0.6522, 0.8895], ["H", "2i", 0.2845, 0.3312, 0.393], ["H", "2i", 0.2613, 0.8508, 0.4893], ["H", "2i", 0.2948, 0.9573, 0.3052], ["H", "2i", 0.328, 0.2004, 0.2689], ["H", "2i", 0.3025, 0.5801, 0.1815], ["H", "2i", 0.4037, 0.7692, 0.5747], ["H", "2i", 0.4253, 0.4673, 0.0856], ["H", "2i", 0.41, -0.0001, 0.7856], ["O", "2i", 0.2454, 0.3735, 0.2388], ["O", "2i", 0.3058, 0.0972, 0.4887], ["O", "2i", 0.397, 0.5704, 0.6882], ["O", "2i", 0.4236, 0.7124, 0.3991], ["N", "2i", 0.2369, 0.3622, 0.8554], ["N", "2i", 0.3659, 0.3568, 0.783], ["Cl", "2i", 0.3545, 0.1421, 0.0152]], "relaxed_in": "r²SCAN+rVV10", "starting_structure": "a measured one from the Crystallography Open Database"}, "values": {"mean_charges_e": {"C": 0.34, "H": 0.06, "O": -1.19, "N": -0.76, "Cl": -0.25}, "charges_of_unlike_sites_e": {"C1": -0.02, "C2": 0.5, "C3": -0.02, "C4": 0.0, "C5": -0.02, "C6": 0.01, "C7": 0.44, "C8": 0.02, "C9": -0.04, "C10": 0.41, "C11": 0.41, "C12": 1.67, "C13": 0.03, "C14": 0.01, "C15": 1.69, "C16": 0.36, "H1": 0.13, "H2": 0.02, "H3": 0.04, "H4": 0.07, "H5": 0.02, "H6": 0.04, "H7": 0.04, "H8": 0.03, "H9": 0.09, "H10": 0.03, "H11": 0.06, "H12": 0.1, "H13": 0.05, "H14": 0.1, "H15": 0.05, "H16": 0.13, "H17": 0.07, "O1": -1.15, "O2": -1.24, "O3": -1.24, "O4": -1.15, "N1": -0.67, "N2": -0.84}, "mean_basin_volumes_Å3": {"C": 9.0, "H": 6.4, "O": 15.9, "N": 11.9, "Cl": 29.1}}, "ground_state": {"method": "r²SCAN+rVV10", "program": "our DFT code", "energy_above_hull_meV_per_atom": 238, "magnetic_order": "none"}, "notes_on_the_results": {"notes": ["The remaining notes are on the crystal's structure and ground state.", "Its volume ends 9% smaller and its cell's a ends 6% shorter than in the measured structure from which it began. The calculation leaves out thermal and zero-point expansion."]}, "run_times": {"this_property": ["Our DFT code, r²SCAN+rVV10 single point with Bader charges (80 atoms, 72 k-points): 96 s on 16 vCPUs (Intel Xeon)."]}}